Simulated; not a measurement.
{"formula": "CsIO3", "space_group": "R3m", "property": "an insulator's gap by self-consistent GW, the same whatever the starting functional", "method": {"name": "QSGW, starting from the crystal as relaxed in r²SCAN", "program": "VASP 6.6.1; our DFT code", "as_run": ["QSGW, by VASP on top of our DFT code's G₀W₀, on the structure that r²SCAN relaxed in our DFT code, without spin–orbit coupling or phonons. Starting from HSE06, the levels and orbitals are iterated in both G and the screening."], "by_quantity": ["band gap, least direct gap: QSGW"], "in_general": "Quasiparticle self-consistent GW iterates the levels and orbitals until they reproduce themselves, so it doesn't depend on the starting functional. Its screening lacks the attraction between electrons and holes and is too weak, so its gaps were 0.55 eV wider than measured ones on average over 154 crystals (Großmann and colleagues, 2025). Spin–orbit coupling and phonons, which both narrow gaps, are left out. Our DFT code calculates the first step and VASP the further cycles. Our own scripts extrapolate the first step in plane waves and k-points, add the cycles' change, corrected for their coarse mesh, and interpolate onto denser bands."}, "notes": ["QSGW, by VASP on top of our DFT code's G₀W₀, on the structure that r²SCAN relaxed in our DFT code, without spin–orbit coupling or phonons. Starting from HSE06, the levels and orbitals are iterated in both G and the screening."], "structure": {"cell": {"a": 6.632, "c": 8.122}, "sites": [["Cs", "3a", 0, 0, 0], ["I", "3a", 0, 0, 0.4823], ["O", "9b", 0.1399, 0.8601, 0.3787]], "relaxed_in": "r²SCAN", "starting_structure": "a calculated one from the Open Quantum Materials Database"}, "values": {"band_gap_by_QSGW_in_eV": 6.63, "least_direct_gap_by_QSGW_in_eV": 6.63}, "notes_on_the_results": {"notes": ["Band gap by QSGW: 6.63 eV, direct, at the zone-boundary point k = (0, 1, 0.5). Here k is in the reciprocal axes of the conventional cell.", "Between the two edge states HSE06 gives a gap of 4.30 eV, one step of GW from it gives 5.85 and QSGW gives 6.63.", "Spin–orbit coupling narrows r²SCAN's gap by 0.20 eV, which isn't included."], "on_the_method": {"caveats": ["The numerical error is about ±0.19 eV, its largest part from interpolating between the mesh's k-points."], "uncertainty_of_the_calculation": {"band gap": "0.19 eV"}}}, "run_times": {"this_calculation": ["Our DFT code, G₀W₀@HSE06 quasiparticle energies with their ground state, 2 runs (5 atoms, 256 bands, 100 eV screening cutoff): 42 s (32 k-points) and 80 s (4×4×4 k-mesh) on 4 vCPUs.", "Our DFT code, G₀W₀@r²SCAN quasiparticle energies with their ground state, 4 runs (5 atoms, 4 k-points): from 4 s (256 bands, 100 eV screening cutoff) to 39 s (1,895 bands, 400 eV screening cutoff) on 4 vCPUs, summing to 79 s.", "Our DFT code, r²SCAN single point with band energies, 2 runs (5 atoms, 108 k-points): 6 s (bands at 1 k-point) and 8 s (bands at 9 k-points) on 4 vCPUs.", "Our DFT code, r²SCAN+SOC single point with band energies (5 atoms, 108 k-points, with a search for the band edges over many further k-points): 6 s on 16 vCPUs (AMD EPYC)."]}}